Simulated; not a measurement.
{"formula": "SrLa2Bi9", "space_group": "P4/mmm", "property": "relaxed structure and formation energy", "method": {"name": "r²SCAN+rVV10", "program": "dft"}, "notes": ["A learned potential took the relaxation's first steps, and DFT finished it. No distortion of lower symmetry was looked for, except any that an order of spins or orbitals brings, so the crystal may be unstable against one.", "The values with spin–orbit coupling rest on a further run, with no atom moved. All the others leave it out.", "The hull is built from a list of measured and predicted phases of these elements, in the same method. Most of those were relaxed by a learned potential and then loosely by DFT, which in a few left the potential's cell as it was.", "Without spin–orbit coupling, which lowers free atoms of Tl, Pb, Bi and Po, the cohesive energy is too high.", "The states at the Fermi level are averaged over about 0.1 eV.", "A label such as Bi1 counts that element's sites, in the structure's order.", "Our list of phases has no other structure of this formula, so none was compared."], "caution": "Some of these results are doubtful; see the notes after them.", "values": {"formation_energy_eV_per_atom": -0.598, "energy_above_hull_meV_per_atom": 27, "cohesive_energy_eV_per_atom": 3.37, "band_gap_eV": 0.0, "states_at_fermi_level_per_eV_per_atom": 0.55, "unenhanced_sommerfeld_coefficient_mJ_per_K2_per_mol_of_atoms": 1.29, "density_g_per_cm3": 10.0, "volume_Å3_per_atom": 31.09, "magnetic_order": "none", "formation_energy_with_spin_orbit_eV_per_atom": -0.588, "band_gap_with_spin_orbit_eV": 0.0, "states_at_fermi_level_with_spin_orbit_per_eV_per_atom": 0.71, "dimensions_of_bonding": 3, "is_polar": false, "nearest_neighbours_Å": {"La–Bi": 3.5, "Bi–Bi": 3.51, "Sr–Bi": 3.51}, "neighbours": {"Sr": "12 Bi (4 at 3.51 and 8 at 3.56 Å) [cuboctahedron]", "La": "12 Bi (4 at 3.50, 4 at 3.52 and 4 at 3.55 Å) [cuboctahedron]", "Bi1": "4 Sr at 3.51 Å and 8 Bi at 3.56 Å [cuboctahedron]", "Bi2": "4 La at 3.50 Å and 8 Bi (4 at 3.51 and 4 at 3.54 Å) [cuboctahedron]", "Bi3": "8 Bi (4 at 3.51 and 4 at 3.54 Å) and 4 La at 3.52 Å", "Bi4": "8 Bi (6 at 3.51 and 2 at 3.56 Å), 2 La at 3.55 Å and 2 Sr at 3.56 Å"}, "lowest_mixture_of_other_formulas": [{"formula": "LaBi2", "space_group": "C2/m", "share_of_atoms": 0.5, "formation_energy_eV_per_atom": -0.887, "structure_is_from": "our own calculations"}, {"formula": "SrBi2", "space_group": "P2_1/m", "share_of_atoms": 0.25, "formation_energy_eV_per_atom": -0.726, "structure_is_by_analogy": true}, {"formula": "Bi", "share_of_atoms": 0.25}], "energy_above_that_mixture_meV_per_atom": 27}, "structure": {"cell": {"a": 4.971, "c": 15.096}, "sites": [["Sr", "1a", 0, 0, 0], ["La", "2g", 0, 0, 0.3369], ["Bi", "1c", 0.5, 0.5, 0], ["Bi", "2e", 0, 0.5, 0.5], ["Bi", "2h", 0.5, 0.5, 0.3334], ["Bi", "4i", 0, 0.5, 0.1689]], "relaxed_in": "r²SCAN+rVV10", "before_relaxation": {"source": "a calculated one from the Alexandria database", "space_group": "P4/mmm", "cell": {"a": 4.963, "c": 15.624}, "sites": [["Sr", "1a", 0, 0, 0], ["La", "2g", 0, 0, 0.3385], ["Bi", "1c", 0.5, 0.5, 0], ["Bi", "2e", 0, 0.5, 0.5], ["Bi", "2h", 0.5, 0.5, 0.3329], ["Bi", "4i", 0, 0.5, 0.17]]}}, "notes_on_the_results": {"notes": ["The formation energy is relative to fcc Sr (ferromagnetic in r²SCAN+rVV10, unlike the real metal; the moments lower that metal by about 8 meV per Sr atom), double hcp La and rhombohedral Bi.", "The relaxed crystal is itself among the listed phases, one from Alexandria.", "No moments survive from a start with parallel spins.", "Spin–orbit coupling's change in the states at the Fermi level is so large that it may come from a sharp peak in the density of states, and is then unreliable."], "on_the_method": {"known_error": "On compounds with a large volume per atom in our tests, it missed measured formation enthalpies by 0.06 eV per atom and volumes by 1.7% on average. Its competing phases and elements may have used any of our builds. Put on one zero, their energies agreed within 0.13 meV per atom in nine of ten, but about one magnetic run in fifty ended in another state."}}, "run_times": {"relaxation_and_ground_state": ["The learned potential PET-MAD, first guess at the structure, which DFT may not use (12 atoms): 15 s on 4 vCPUs (AMD EPYC).", "r²SCAN+rVV10 single point, 3 runs (12 atoms): from 10 s (100 k-points, light settings) to 20 s (100 k-points, spin-polarised, light settings) on 4 vCPUs (AMD EPYC), summing to 49 s.", "r²SCAN+rVV10 single point (12 atoms, 256 k-points): 9 s on 16 vCPUs (AMD EPYC).", "r²SCAN+rVV10 relaxation, 2 runs (12 atoms, 7 steps): 20 s (128 k-points) and 24 s (256 k-points) on 16 vCPUs (AMD EPYC).", "r²SCAN+rVV10 single point with band energies (12 atoms, 128 k-points, bands at 85 k-points): 16 s on 16 vCPUs (AMD EPYC).", "r²SCAN+rVV10 single point with density of states (12 atoms, 50 k-points, 400-point k-mesh for the density of states): 14 s on 16 vCPUs (AMD EPYC).", "r²SCAN+rVV10+SOC single point with density of states (12 atoms, 50 k-points, 400-point k-mesh for the density of states): 34 s on 16 vCPUs (AMD EPYC).", "Together these used 35 vCPU-minutes."]}}